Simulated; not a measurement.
{"formula": "YTa(PO4)2(SO4)", "space_group": "Cc", "property": "dielectric response", "method": {"name": "r²SCAN perturbation theory, at 0 K", "program": "dft", "known_error": "In our tests against measurements, in r²SCAN, electronic permittivities under 5, in transition metals' compounds, were typically 10% off (4 crystals), and static ones under 20 were 4% off (85, mostly measured at room temperature)."}, "notes": ["The indices and the reflectance, at normal incidence, hold well below the gap and above the vibrations, and the polarisability is by Clausius and Mossotti's relation. A single permittivity is a mean over directions, and the single index and the reflectance follow from the mean electronic permittivity. The principal indices are listed lowest first, and the birefringence is their spread.", "Tensors have x along a and y in the plane of a and b, and a Born tensor is that of the atom at its site's listed position, with a row for each direction of the field. An element's sites are numbered in the structure's order.", "The listed frequencies are harmonic, at Γ and transverse, with each degenerate set given once. Stability away from Γ wasn't calculated.", "The static permittivity is for a cell that keeps its shape, so it leaves out any part from a piezoelectric strain.", "The values leave out spin–orbit coupling.", "The remaining notes are on the crystal's structure and ground state.", "In a wide-gap oxide of Ti, V, Nb, Ta, Mo or W, the gap in r²SCAN is typically 0 to 15% below the measured edge of absorption, by our tests."], "caution": "Some of these results are doubtful; see the notes after them.", "structure": {"cell": {"a": 15.49, "b": 8.919, "c": 9.241, "beta": 124.73}, "sites": [["Y", "4a", -0.0028, 0.2492, -0.008], ["Ta", "4a", 0.2169, 0.2606, 0.6487], ["P", "4a", 0.127, 0.4715, 0.8352], ["P", "4a", 0.4659, 0.3663, 0.8308], ["S", "4a", 0.2442, 0.0811, 0.3408], ["O", "4a", 0.0519, 0.4377, 0.1772], ["O", "4a", 0.0778, 0.3578, 0.8857], ["O", "4a", 0.0671, 0.2121, 0.491], ["O", "4a", 0.1606, 0.1615, 0.1894], ["O", "4a", 0.2019, 0.4212, 0.4962], ["O", "4a", 0.2028, 0.3874, 0.7992], ["O", "4a", 0.2306, 0.084, 0.8046], ["O", "4a", 0.2407, 0.105, 0.4973], ["O", "4a", 0.345, 0.1248, 0.377], ["O", "4a", 0.3688, 0.2773, 0.7996], ["O", "4a", 0.4601, 0.4744, 0.3763], ["O", "4a", 0.4646, 0.3523, 0.6689]], "relaxed_in": "r²SCAN", "starting_structure": "a calculated one from the Materials Project"}, "values": {"static_permittivity": 8.67, "electronic_permittivity": 2.76, "ionic_permittivity": 5.91, "refractive_index": 1.66, "principal_refractive_indices": [1.65, 1.661, 1.674], "birefringence": 0.024, "reflectance_below_the_gap": 0.062, "electronic_polarisability_Å3_per_formula_unit": 23.2, "static_permittivity_tensor": [[8.76, 0, -0.22], [0, 8.59, 0], [-0.22, 0, 8.67]], "electronic_permittivity_tensor": [[2.8, 0, 0.01], [0, 2.76, 0], [0.01, 0, 2.72]], "born_charges_e": [{"site": "Y", "mean": 4.17, "tensor": [[4.27, 0.1, -0.13], [0.05, 4.42, 0.1], [-0.22, 0.07, 3.8]]}, {"site": "Ta", "mean": 6.58, "tensor": [[6.67, -0.47, 0.17], [0.71, 6.3, -0.06], [0.02, 0.01, 6.76]]}, {"site": "P1", "mean": 4.28, "tensor": [[3.97, -0.48, -0.79], [-0.58, 4.68, 0.71], [-1.13, 0.83, 4.2]]}, {"site": "P2", "mean": 4.37, "tensor": [[5.16, 0.05, 0.96], [-0.36, 3.74, 0.09], [1.31, 0.6, 4.21]]}, {"site": "S", "mean": 4.35, "tensor": [[4.17, -0.64, -0.33], [-0.37, 4.74, 0.88], [0.03, 1.18, 4.13]]}, {"site": "O1", "mean": -1.76, "tensor": [[-1.14, -0.26, -0.1], [-0.18, -2.04, -0.83], [0.06, -0.7, -2.08]]}, {"site": "O2", "mean": -1.86, "tensor": [[-2.33, -0.88, 0.61], [-0.9, -1.9, 0.3], [0.87, 0.38, -1.35]]}, {"site": "O3", "mean": -2.24, "tensor": [[-2.67, -0.77, -1.75], [-0.8, -1.37, -0.75], [-1.64, -0.72, -2.69]]}, {"site": "O4", "mean": -1.57, "tensor": [[-1.37, 0.49, -0.65], [0.48, -1.41, 0.57], [-0.6, 0.41, -1.92]]}, {"site": "O5", "mean": -2.17, "tensor": [[-1.07, -0.43, 0.45], [-0.3, -2.74, 1.75], [0.3, 1.71, -2.68]]}, {"site": "O6", "mean": -2.3, "tensor": [[-2.73, 1.54, 1.24], [1.52, -2.28, -1.03], [1.45, -1.2, -1.9]]}, {"site": "O7", "mean": -2.14, "tensor": [[-1.01, -0.57, 0.28], [-0.61, -3.8, 1.4], [0.29, 1.57, -1.6]]}, {"site": "O8", "mean": -1.94, "tensor": [[-1.93, 0.77, 1.26], [0.87, -1.57, -1.04], [1.19, -0.87, -2.32]]}, {"site": "O9", "mean": -1.68, "tensor": [[-2.64, -0.63, -0.45], [-0.67, -1.29, -0.32], [-0.75, -0.51, -1.12]]}, {"site": "O10", "mean": -2.35, "tensor": [[-3.96, -0.78, -1.54], [-0.7, -1.21, -0.32], [-1.71, -0.46, -1.89]]}, {"site": "O11", "mean": -1.92, "tensor": [[-1.28, -0.28, -0.04], [-0.31, -3.1, 0.69], [-0.1, 1.0, -1.39]]}, {"site": "O12", "mean": -1.82, "tensor": [[-2.12, 0.33, 0.82], [0.29, -1.18, -0.32], [0.62, -0.43, -2.16]]}], "infrared_active_frequencies_cm-1": [22, 28, 54, 79, 85, 86, 102, 108, 112, 115, 119, 119, 132, 134, 142, 145, 147, 153, 155, 160, 162, 164, 179, 181, 199, 201, 207, 211, 213, 215, 217, 230, 232, 250, 254, 263, 264, 265, 285, 295, 306, 338, 354, 363, 370, 383, 393, 405, 409, 415, 421, 425, 433, 436, 437, 450, 451, 533, 547, 549, 556, 570, 580, 584, 589, 594, 600, 608, 611, 622, 629, 640, 643, 655, 659, 831, 846, 865, 935, 939, 968, 978, 993, 1000, 1042, 1086, 1125, 1126, 1131, 1149, 1166, 1180, 1187, 1211, 1213, 1224, 1237, 1255, 1335], "permittivity_that_each_adds": [0.09, 0.04, 0.0, 0.0, 0.06, 0.0, 0.03, 0.0, 0.0, 0.06, 0.01, 0.01, 0.0, 0.11, 0.13, 0.05, 0.03, 0.02, 0.03, 0.04, 0.03, 0.09, 0.1, 0.05, 0.15, 0.01, 0.0, 0.07, 0.55, 0.12, 0.11, 0.0, 0.08, 0.47, 0.42, 0.07, 0.34, 0.29, 0.05, 0.15, 0.06, 0.46, 0.24, 0.01, 0.0, 0.08, 0.03, 0.01, 0.01, 0.0, 0.0, 0.0, 0.01, 0.01, 0.0, 0.0, 0.0, 0.0, 0.0, 0.01, 0.01, 0.0, 0.01, 0.01, 0.0, 0.01, 0.0, 0.0, 0.0, 0.03, 0.0, 0.0, 0.0, 0.01, 0.0, 0.22, 0.2, 0.09, 0.13, 0.01, 0.01, 0.05, 0.04, 0.02, 0.01, 0.0, 0.02, 0.01, 0.0, 0.03, 0.01, 0.01, 0.03, 0.02, 0.01, 0.02, 0.03, 0.04, 0.0], "other_optical_frequencies_cm-1": [], "highest_polar_longitudinal_frequency_cm-1": 1335}, "ground_state": {"method": "r²SCAN", "program": "dft", "energy_above_hull_meV_per_atom": 36, "magnetic_order": "none"}, "notes_on_the_results": {"notes": ["Of the 5.91 that the ions add to the mean permittivity, 0.55 comes from the vibration at 213 cm⁻¹ (kinetic energy 72% O, 12% Y and 12% Ta). The lowest vibration that adds 0.1 or more is at 134 cm⁻¹ (64% O, 13% S and 12% Ta), and adds 0.11. The polar vibrations' mean frequency, weighted by what each adds and taken over inverse squares, is 191 cm⁻¹. That leaves out those under 28 cm⁻¹, which together add only 0.09.", "The lowest optical vibration's kinetic energy is 92% O, and the highest one's 61% O, 23% P and 17% S.", "The lowest vibration at Γ, at 22 cm⁻¹, is too near zero to tell whether the crystal would distort."]}, "run_times": {"this_property": ["r²SCAN DFPT Γ-point phonons, permittivity and Born charges with their ground state (34 atoms, 24 k-points, further k-points of its own for the field's response): 2.1 min on 16 vCPUs (AMD EPYC)."]}}